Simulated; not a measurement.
{"formula": "HfSnO4", "space_group": "Cmmm", "property": "point defect", "of": {"defect": "interstitial Hf"}, "method": {"name": "r²SCAN supercell at one k-point, searched from several starting structures in PBEsol, corrected for its size, and set against HSE06's band edges", "program": "VASP 6.6.1, with our DFT code for the band edges and the permittivity, and pydefect 0.10.1 for the correction", "known_error": "This sort of defect wasn't checked systematically, but donors' levels deeper than 0.1 eV were 0.4 eV from measured ones on average, and anion vacancies' 0.6 eV; formation energies were 0.5 eV off for Schottky and Frenkel pairs, nearly all in halides, and a like calculation of neutral oxygen vacancies was 0.8 eV off."}, "notes": ["Charges from +4 to +2 were calculated, in a supercell of 72 atoms whose images lie 9.6 Å apart. There, at one mean-value k-point, away from Γ, VASP relaxed 16 defect structures with PBEsol, and then, with r²SCAN, the best at each charge that the defect held. A relaxation stops, often at its first step in the second functional, once it is predicted to gain under 4 meV more in the first or 8 meV in the second, and that gain is counted. One that runs out of steps may have up to 50 meV left. The size correction (after Kumagai and Oba) uses a static permittivity of 14.2 to 17.7 by axis.", "The remaining notes are on the crystal's structure and ground state.", "The gap in r²SCAN is typically 20 to 30% too narrow, by our tests."], "caution": "Some of these results are doubtful; see the notes after them.", "values": {"host_band_gap_eV": 4.12, "stable_charges": [4, 2], "further_charges_may_be_stable": true, "transition_levels": [{"charges": "+4/+2", "above_valence_band_eV": 2.92, "below_conduction_band_eV": 1.19}], "formation_energy_with_fermi_level_at_valence_band_top_eV": {"+4": -6.1, "+3": -2.79, "+2": -0.25}, "formation_energy_with_fermi_level_in_mid_gap_eV": 2.13, "growth_for_these_energies": {"favours_the_defect": "most", "chemical_potentials_from_elements_at_0_K_eV": {"Hf": -5.8}, "in_equilibrium_with": ["the phases into which the crystal would decompose, in its place", "elemental Sn", "solid HfO₂ from the Materials Project", "solid SnO₂ from the Materials Project"]}, "opposite_growth": {"chemical_potentials_from_elements_at_0_K_eV": {"Hf": -9.21}, "in_equilibrium_with": ["the phases into which the crystal would decompose, in its place", "O₂ gas at 1000 K and 1 bar", "solid HfO₂ from the Materials Project"], "adds_to_formation_energy_eV": 3.41}, "capture_of_a_carrier": {"charge_before": 2, "captures": "hole", "zero_phonon_line_eV": 2.54, "relaxation_energy_eV": null, "mean_phonon_energy_meV": null, "huang_rhys_factor": null, "classical_barrier_to_nonradiative_capture_eV": null, "emission_peak_if_radiative_eV": null, "emission_width_at_300_K_eV": null}}, "structure": {"cell": {"a": 6.779, "b": 6.831, "c": 3.201}, "sites": [["Hf", "2a", 0, 0, 0], ["Sn", "2c", 0.5, 0, 0.5], ["O", "4h", 0.1957, 0, 0.5], ["O", "4i", 0, 0.3062, 0]], "relaxed_in": "r²SCAN", "starting_structure": "a calculated one, made by putting other elements into a structure from the Materials Project or the Crystallography Open Database and relaxing it with the learned potential PET-OMat"}, "ground_state": {"method": "r²SCAN", "program": "our DFT code", "energy_above_hull_meV_per_atom": 26, "magnetic_order": "none"}, "notes_on_the_results": {"notes": ["Aligned by the mean electrostatic potential, HSE06's valence-band top lies 0.79 eV below r²SCAN's, and its conduction-band bottom 0.29 eV above r²SCAN's, whose gap is 3.04 eV with the supercell's settings. These values leave out spin–orbit coupling, which hardly changes the ground state's gap. Unless it is said below, a deep level stays put while those edges move, so its depth changes by that edge's shift.", "The level (+4/+2) takes more than one electron at once (negative U), and there the charge +3 lies 0.38 eV higher.", "At a charge of +4, it has 6 O at 1.98 to 2.31 Å, and one Sn atom has moved 2.9 Å away from it. At a charge of +2, it has 6 O at 1.96 to 2.39 Å, and one Sn atom has moved 0.7 Å away from it.", "These energies put the crystal 26 meV per atom above its competing phases of other formulas, which is within the functional's error, so it is taken as level with them, which narrows the chemical potentials' range or fixes them. From its element at 0 K, whatever else that would form, it costs 5.80 eV less.", "At a charge of +2 the defect can capture a hole from the valence-band top, which frees 2.54 eV. The energy that the atoms then give to phonons is too sensitive to the small forces that were left on the initial structure, so it isn't given, and nor is what follows from it. Any error in HSE06's gap passes into these energies. This capture is at the level (+3/+2), 2.54 eV above the valence-band top and 1.57 eV below the conduction-band bottom. That isn't among the levels above, since the state at a charge of +3 misses being stable by 0.38 eV where it comes nearest. In that state, with one unpaired electron and 35% of the atoms' spin on one Sn, it has 6 O at 1.96 to 2.32 Å, and one Sn atom has moved 0.8 Å away from it. Transitions within Hf's own d or f shells weren't calculated. The hole is taken from its band's edge, though by this method it first traps itself in this crystal, by 0.29 eV, which would lower the zero-phonon line by as much.", "Where Hf has a partly filled d or f shell, its levels are less sure, since r²SCAN misplaces such a shell. No run was made at a negative charge, since the search stops where PBEsol shows no level of the defect's own for more electrons, so such a state isn't ruled out. No search was made for a distortion that traps its electron on the host's atoms, and one so light is taken to stay free. At charges of +4 and +2, five of the structures began with this Hf exchanged with a nearby Sn. Low-lying results were relaxed at neighbouring charges too. The promising ones were relaxed with r²SCAN too, and were to count only where they lay over 0.05 eV below the best other structure. In VASP's runs with r²SCAN, those led to a lower structure than the rest of the search did, by 0.56 eV at +4. At +4 this Hf has taken the place of one Sn, and lies 0.28 Å from that site. So the defect is there really Hf on Sn's site, with an interstitial Sn 3.14 Å away. At +4 that Sn has 6 O at 1.97 to 2.11 Å. No barrier between the forms was calculated, so a higher one may persist, with other levels. Not every stable charge has that form, and a level between two forms holds only in equilibrium, since the atoms have to change places. Once this Hf has the site of one Sn, and that atom lies about 3.5 Å away or more, the two are taken as separate defects, and aren't counted here. Those may together cost less.", "Where this defect's charge is +4, an atom has left its site, or a carrier lies some way off, so the defect has no clear centre. The size correction's point charge is then put at whichever of several places, among the defect's parts, makes the correction largest. One point charge describes so extended a defect only roughly, so that energy and its levels are less sure.", "No charge more negative than +2 was calculated. The defect may rearrange again to take more carriers, so which of those are stable isn't known.", "These numbers aren't settled, and are only for information. With the Fermi level at the valence-band top, the formation energy came out at 3.79 eV at a charge of +1 and 7.89 eV at 0. Counted from the valence-band top, the runs put the level (+2/+1) at 4.04 eV and the level (+1/0) at 4.10 eV.", "O₂ is taken as no richer than at 1000 K and 1 bar, and all else is at 0 K. With the Fermi level less than 1.52 eV above the valence-band top its energy is below zero, so it would form until it had pushed the Fermi level back.", "The size correction reaches 2.8 eV, so the energy at a charge of +4 and +3 is less sure. Each charge's spin was chosen at a k-point that splits degenerate levels, and in PBEsol unless another came close there, so a higher one may be the true one. Only its likeliest places were calculated, so a lower one may have been missed. Only the nearest neighbours are listed, so longer bonds may be left out. HSE06 often makes so wide a gap too narrow, by a few tenths of an eV or, in the widest, by over 2 eV, so levels may lie further from one edge or both than is given, and one just inside the true gap may be missed. The edges' error also passes into the formation energies of charged states, and of those with a shallow or localised carrier."]}, "run_times": {"this_property": ["Our DFT code, r²SCAN single point (6 atoms, 128 k-points): 15 s on 4 vCPUs (AMD EPYC 7R43).", "Our DFT code, HSE06 single point (6 atoms, 64 k-points): 5 s on 16 vCPUs (AMD EPYC).", "Our DFT code, r²SCAN single point with band energies (6 atoms, 250 k-points, bands at 4 k-points): 7 s on 4 vCPUs (Intel Xeon Platinum 8488C).", "Our DFT code, r²SCAN DFPT Γ-point phonons, permittivity and Born charges with their ground state (6 atoms, 128 k-points, further k-points of its own for the field's response): 26 s on 4 vCPUs (Intel Xeon 6975P-C).", "pydefect, finite-size charge corrections, 24 runs: 2 to 4 s each on 4 vCPUs, summing to 64 s.", "Its runs, timed or not, include those on the perfect crystal, and any on an element, but not those behind its hull of competing phases."]}}